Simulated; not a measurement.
{"formula": "DyAs", "space_group": "Fm-3m", "property": "relaxed structure and ground state", "method": {"name": "BLYP", "program": "our DFT code", "in_general": "The crystal is relaxed with density functional theory in our DFT code, a plane-wave PAW code, using BLYP, a GGA functional, with spin. DFT starts from a learned potential's guess (PET-MAD or PET-OMat) where that lies near the starting structure, and from the starting structure too where the guess goes far. A few collinear magnetic orders are tried wherever a moment survives, and the relaxation keeps the starting symmetry unless such an order lowers it. All this is at 0 K, for perfectly ordered crystals, without zero-point energy, spin–orbit coupling, a Hubbard U or long-range dispersion forces.", "caveats": ["Holding 4f in the core can leave false steps in formation energy against La and Lu, which keep it in the valence. We haven't measured them in BLYP. A frozen 4f shell overstates the lanthanides' contraction. In our r²SCAN tests against measured cells, insulators' volumes were typically 2% too large with Pr or Nd and 1 to 2% too small with Dy to Tm, against 0.5% too large with Y, La or Lu.", "Our PAW files hold the 4f electrons of Dy in the core, as those of a trivalent ion, so its 4f moments and levels are left out unless a method treats that shell by name."]}, "notes": ["Dy is calculated as trivalent, with its 4f electrons held in the core, so their moment and levels are left out. Its PAW file is pslibrary's, regenerated by Quantum ESPRESSO 7.5's atomic code with an added f projector that was set by agreement with VASP.", "Holding 4f in the core can leave false steps in formation energy against La and Lu, which keep it in the valence. We haven't measured them in BLYP. A frozen 4f shell overstates the lanthanides' contraction. In our r²SCAN tests against measured cells, insulators' volumes were typically 2% too large with Pr or Nd and 1 to 2% too small with Dy to Tm, against 0.5% too large with Y, La or Lu."], "values": {"volume_Å3_per_atom": 25.81, "density_g_per_cm3": 7.64, "formation_energy_eV_per_atom": -1.532, "band_gap_eV": 0.0, "magnetic_order_without_4f_moments": "none"}, "structure": {"cell": {"a": 5.91}, "sites": [["Dy", "4a", 0, 0, 0], ["As", "4b", 0.5, 0.5, 0.5]], "relaxed_in": "BLYP", "starting_structure": "a measured one from the Crystallography Open Database", "before_relaxation": {"space_group": "Fm-3m", "cell": {"a": 5.78}, "sites": [["Dy", "4a", 0, 0, 0], ["As", "4b", 0.5, 0.5, 0.5]]}}, "measured": ["Measured at an unlisted temperature: a = 5.780 Å (Wyckoff, Crystal Structures, volume 1, 1963; COD 9008623). The relaxed volume is 6.9% larger."], "notes_on_the_results": {"notes": ["Relaxed DyAs: space group Fm-3m, 2 atoms in the primitive cell, 25.81 Å³ per atom, 7.64 g/cm³", "Neighbours: Dy has 6 As at 2.96 Å [DyAs₆ octahedron]. As has 6 Dy at 2.96 Å.", "Formation energy: −1.532 eV per atom, from hcp Dy (space group P6_3/mmc) and grey As (space group R-3m).", "Magnetism: no moments. No lower state came from starting with parallel spins. Dy's 4f moment is left out, since its 4f electrons are held in the core.", "Band gap (BLYP): none, as the valence and conduction bands overlap, by at least 0.68 eV. The density of states at the Fermi level, averaged over about 0.1 eV, is 0.09 per eV per atom."]}, "run_times": {"this_calculation": ["Our DFT code, BLYP single point, 4 runs (2 atoms): from 3 s (6×6×6 k-mesh, spin-polarised) to 5 s (1,024 k-points, spin-polarised, light settings) on 4 vCPUs (Intel Xeon), summing to 15 s.", "Our DFT code, BLYP relaxation, 2 runs (2 atoms, 4 steps): 10 s (12×12×12 k-mesh) and 12 s (16×16×16 k-mesh) on 4 vCPUs (Intel Xeon).", "Our DFT code, BLYP single point with band energies, 3 runs (2 atoms, 1,024 k-points): from 2 s (bands at 5 k-points) to 5 s (bands at 413 k-points) on 4 vCPUs (Intel Xeon), summing to 10 s.", "Together these used 3.1 vCPU-minutes."]}}